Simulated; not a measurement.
{"formula": "LiCuSnS3", "space_group": "P2_1/m", "property": "effective masses", "method": {"name": "r²SCAN without spin–orbit coupling or phonons, as the bare bands' conductivity masses, averaged over each edge's carriers at 300 K", "program": "The DFT code and BoltzTraP2 26.3.1"}, "notes": ["A carrier's mass is the harmonic mean over directions.", "The distance to the next band is the least at one k-point, among the states within 0.1 eV of the edge.", "Values are capped at 50 mₑ. A heavier mass is only rough, and the interpolation's noise can make it far too light.", "Coordinates of k are in the reciprocal axes of the conventional cell.", "The remaining notes are on the crystal's structure and ground state.", "r²SCAN puts Cu's and Ag's filled d levels too high, so such a compound's gap is typically 0.6 to 1.1 eV too narrow, and can close."], "caution": "Some of these results are doubtful; see the notes after them.", "values": {"electron_mass_mₑ": 0.6, "electron_masses_by_direction_mₑ": {"along b": 0.27, "at 6° from [10−1]": 1.3, "at 15° from [101]": 1.8}, "electron_density_of_states_mass_mₑ": 0.82, "effective_density_of_conduction_states_at_300_K_per_cm3": 1.9e+19, "conduction_bottom_at": "zone-boundary point k = (0, 0, 0.5)", "distance_to_the_next_conduction_band_eV": 0.56, "hole_mass_mₑ": 1.5, "hole_masses_by_direction_mₑ": {"along b": 0.52, "along c": 18, "normal to the bc plane": "over 50"}, "hole_density_of_states_mass_mₑ": 4.9, "effective_density_of_valence_states_at_300_K_per_cm3": 2.7e+20, "valence_top_at": "zone-boundary point k = (0, 0, 0.5)", "distance_to_the_next_valence_band_eV": 0.25}, "structure": {"cell": {"a": 6.673, "b": 3.746, "c": 9.623, "beta": 104.06}, "sites": [["Li", "2e", 0.1682, 0.25, 0.2115], ["Cu", "2e", 0.8927, 0.25, 0.4428], ["Sn", "2e", 0.3613, 0.25, 0.8309], ["S", "2e", 0.5487, 0.25, 0.3235], ["S", "2e", 0.7299, 0.25, 0.997], ["S", "2e", 0.9897, 0.25, 0.6851]], "relaxed_in": "r²SCAN", "starting_structure": "a calculated one from the Alexandria database"}, "ground_state": {"method": "r²SCAN", "program": "dft", "energy_above_hull_meV_per_atom": 57, "magnetic_order": "none"}, "notes_on_the_results": {"notes": ["Holes, whose edge lies at the zone-boundary point k = (0, 0, 0.5): 0.52 mₑ along b, 17.6 along c and 76 normal to the bc plane, with a harmonic mean of 1.51. Their density-of-states mass, with all bands and valleys, is 4.89 mₑ. At the edge's own wavevector, the next band lies 0.40 eV lower. Among the states within 0.1 eV of the edge, that vertical distance falls to about 0.25 eV.", "The gap of these bands, 0.46 eV, is well under HSE06's with spin–orbit coupling, 1.14, so a light band's mass is probably too light."], "on_the_method": {"known_error": "These bands' gap is far from HSE06's, which our tests don't cover, and a light band's mass can then be off by a factor of two or more."}}, "run_times": {"this_property": ["r²SCAN single point with band energies, 6 runs (12 atoms, 100 k-points): from 7 s (bands at 257 k-points) to 24 s (bands at 320 k-points) on 16 vCPUs, summing to 71 s.", "r²SCAN single point with band energies (12 atoms, 100 k-points, bands at 1 k-point): 10 s on 4 vCPUs (Intel Xeon).", "BoltzTraP2, band interpolation and Boltzmann transport (12 atoms, 5 bands, 661 irreducible k-points): 25 s on 4 vCPUs (AMD EPYC).", "Together these used 21 vCPU-minutes."]}}